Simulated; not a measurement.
{"formula": "YAuO3", "space_group": "P2_1/m", "property": "electronic permittivity and Born charges", "method": {"name": "HSE06 perturbation theory, with the ions held, on the structure from r²SCAN", "program": "dft", "known_error": "In our tests of HSE06 on 19 crystals without moments, the electronic permittivity was typically 2% from the measured one, and at worst 35% too low."}, "notes": ["The indices and the reflectance, at normal incidence, hold well below the gap and above the vibrations, and the polarisability is by Clausius and Mossotti's relation. A single permittivity is a mean over directions, and the single index and the reflectance follow from the mean electronic permittivity. The principal indices are listed lowest first, and the birefringence is their spread.", "Tensors have x along a and y in the plane of a and b, and a Born tensor is that of the atom at its site's listed position, with a row for each direction of the field. An element's sites are numbered in the structure's order.", "The structure's stability wasn't tested in HSE06.", "The values leave out spin–orbit coupling.", "The remaining notes are on the crystal's structure and ground state.", "In our tests on compounds of Rh, Ir, Pd, Pt or Au with oxygen or a halogen, the gap in r²SCAN was typically 30 to 50% narrower than HSE06's, which may itself be too wide."], "caution": "Some of these results are doubtful; see the notes after them.", "structure": {"cell": {"a": 3.423, "b": 6.778, "c": 5.52, "beta": 91.15}, "sites": [["Y", "2e", 0.2651, 0.25, 0.506], ["Au", "2a", 0, 0, 0], ["O", "2e", 0.8178, 0.25, 0.1636], ["O", "4f", 0.2441, 0.556, 0.3236]], "relaxed_in": "r²SCAN", "starting_structure": "a calculated one from the Alexandria database"}, "values": {"electronic_permittivity": 5.19, "refractive_index": 2.28, "principal_refractive_indices": [2.002, 2.381, 2.43], "birefringence": 0.429, "reflectance_below_the_gap": 0.152, "electronic_polarisability_Å3_per_formula_unit": 8.91, "electronic_permittivity_tensor": [[4.19, 0, 0.53], [0, 5.91, 0], [0.53, 0, 5.48]], "born_charges_e": [{"site": "Y", "mean": 4.04, "tensor": [[3.77, 0, 0.05], [0, 4.1, 0], [0.24, 0, 4.26]]}, {"site": "Au", "mean": 2.13, "tensor": [[1.21, -0.63, 0.77], [-1.09, 2.61, 1.29], [0.77, 0.46, 2.57]]}, {"site": "O1", "mean": -1.78, "tensor": [[-1.15, 0, 0.2], [0, -2.79, 0], [0.13, 0, -1.39]]}, {"site": "O2", "mean": -2.2, "tensor": [[-1.91, 0, -0.51], [-0.01, -1.96, -0.37], [-0.57, -0.26, -2.72]]}]}, "ground_state": {"method": "r²SCAN", "program": "dft", "energy_above_hull_meV_per_atom": 6, "magnetic_order": "none"}, "notes_on_the_results": {"notes": ["Where the gap without exact exchange is narrow or closed, as it is here, HSE06's electronic permittivity can be far off.", "The remaining notes are on the crystal's structure and ground state.", "The crystal lies 6 meV per atom above another structure of this formula, one built by analogy with a form of LaAuO₃, in space group Pbcm."]}, "run_times": {"this_property": ["HSE06 single point (10 atoms, 36 k-points): 13 s on 16 vCPUs (Intel Xeon).", "HSE06 DFPT permittivity and Born charges with their ground state (10 atoms, 36 k-points, further k-points of its own for the field's response): 65 s on 16 vCPUs (Intel Xeon).", "Together these used 21 vCPU-minutes."]}}